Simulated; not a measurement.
{"formula": "LaRhH4", "space_group": "Immm", "property": "spin–orbit splittings at the band edges", "method": {"name": "r²SCAN with spin–orbit coupling", "program": "dft", "known_error": "In our tests on 11 semiconductors with no atom heavier than tellurium, r²SCAN's split-off energies were typically 5% under the measured ones (in Carrier and Wei, arXiv:cond-mat/0403409), while its gaps are usually too narrow, and its spin splittings have had only one test against measurement (Sakano et al., arXiv:1205.3005)."}, "notes": ["The bands, and so the gap, were made self-consistent with spin–orbit coupling, with no atom moved.", "The crystal has an inversion, which with time reversal keeps every level twofold, so no band's spins are split.", "Coordinates of k are in the reciprocal axes of the conventional cell."], "structure": {"cell": {"a": 4.13, "b": 4.635, "c": 6.894}, "sites": [["La", "2a", 0, 0, 0], ["Rh", "2c", 0.5, 0.5, 0], ["H", "8l", 0, 0.2575, 0.3336]], "relaxed_in": "r²SCAN", "starting_structure": "a calculated one from the Alexandria database"}, "values": {"r²SCAN_gap_without_the_coupling_eV": 0.71, "r²SCAN_gap_with_the_coupling_eV": 0.69, "valence_top_at": "zone-boundary point k = (0.5, 0, 0.5)", "conduction_bottom_at": "near k = (0.55, 0, 0)", "valence_spin_splitting_meV": 0, "valence_spin_splitting_coefficient_α_eV_Å": 0, "conduction_spin_splitting_meV": 0, "conduction_spin_splitting_coefficient_α_eV_Å": 0}, "ground_state": {"method": "r²SCAN", "program": "dft", "energy_above_hull_meV_per_atom": 0, "magnetic_order": "none"}, "notes_on_the_results": {"notes": ["Without the coupling, neither edge is a threefold level that lies clear of the other bands, so no split-off energy is given.", "The remaining notes are on the crystal's structure and ground state.", "At its size, the gap in r²SCAN is typically 20 to 40% too narrow, by our tests, and can be under half the real one."]}, "run_times": {"this_property": ["r²SCAN+SOC single point with band energies (6 atoms, 240 k-points, with a search for the band edges over many further k-points): 18 s on 16 vCPUs (Intel Xeon)."]}}